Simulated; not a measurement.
{"formula": "ErWC2", "space_group": "Pnma", "property": "orbital make-up of the electronic states", "method": {"name": "r²SCAN, with Löwdin's projections of the states", "program": "our DFT code", "known_error": "In our tests on 61 crystals, our DFT code and VASP agreed within 0.05 eV on a centre and 1 point on a share nine times in ten, but another choice of orbitals often changes a share by 10 to 60% of itself, and typically moves a centre by 0.1 eV, or by 0.3 for an early metal's d and 0.7 for a metal's p."}, "notes": ["Our DFT code projects the states on free atoms' orbitals, made orthogonal by Löwdin's method, and our own script averages over energy, so counts and shares are approximate.", "A shell's centre is the mean energy of the middle 80% of its filled states, over all its element's atoms, and its marks are the means around their 10% and 90% points. Its count includes its share of the bonds, so a formally empty shell has one too.", "Energies are from the Fermi level, and states are counted down to −17 eV. A shell may have gaps between its marks, so its centre is a mean and needn't be a level. Weight in a distant band can pull a mark far out, and the centre too.", "Densities of states are of both spins, and are converged to about 5%, except beside narrow peaks and in dips. Those at the Fermi level are averaged over about 0.1 eV, so beside a steep edge they take in its tail.", "The rest of the states lies in shells that aren't named, such as most elements' outer s, or in no orbital, as between the atoms. Most metals' empty p shells aren't projected on, so their neighbours' counts and shares take in part of that weight.", "The d shell of Er is wide enough to take in part of the neighbours' states, so its weight in the filled states and at the Fermi level can be too high.", "These states are calculated without spin–orbit coupling, which would split W 5d.", "The remaining notes are on the crystal's structure and ground state.", "Er is calculated as trivalent, with its 4f electrons held in the core, so their moment and levels are left out. Its PAW file is pslibrary's, regenerated with an added f projector that was set by agreement with VASP.", "The ground state's values with spin–orbit coupling are our DFT code's without it, plus the changes that VASP finds in r²SCAN, since our DFT code can't add it with our PAW files that hold 4f electrons in the core."], "structure": {"cell": {"a": 5.68, "b": 3.338, "c": 10.725}, "sites": [["Er", "4c", 0.0866, 0.25, 0.1372], ["W", "4c", 0.4011, 0.25, 0.8891], ["C", "4c", 0.1586, 0.25, 0.7529], ["C", "4c", 0.2259, 0.25, 0.4848]], "relaxed_in": "r²SCAN", "starting_structure": "a calculated one from the Materials Project"}, "values": {"filled_shells": {"Er 5d": {"electrons_per_atom": 2.1, "centre_eV": null, "lower_mark_eV": null, "upper_mark_eV": -0.9}, "W 5d": {"electrons_per_atom": 4.6, "centre_eV": null, "lower_mark_eV": null, "upper_mark_eV": -1.2}, "C 2p": {"electrons_per_atom": 3.2, "centre_eV": -3.71, "lower_mark_eV": -5.8, "upper_mark_eV": -1.4}}, "states_at_the_fermi_level_per_eV_per_atom": 0.28, "mean_states_per_eV_per_atom_in_ranges_from_the_fermi_level": {"−1.5 to 0 eV": 0.26, "−0.3 to 0 eV": 0.25, "0 to 0.3 eV": 0.35, "0 to 1.5 eV": 0.28}, "shares_at_the_fermi_level_percent": {"W 5d": 43, "C 2p": 28, "Er 5d": 24, "the rest": 5}, "states_at_the_fermi_level_per_eV_per_atom_of_its_element": {"Er 5d": 0.27, "W 5d": 0.48, "C 2p": 0.16}}, "ground_state": {"method": "r²SCAN", "program": "our DFT code", "energy_above_hull_meV_per_atom": 0, "magnetic_order_without_4f_moments": "none"}, "notes_on_the_results": {"notes": ["Part of Er 5d lies far down, among the s bands, which pull its lower mark down to −11.2 eV, and can pull its centre too, which comes out at −4.27 eV, so neither is given as a value.", "Part of W 5d lies far down, among the s bands, which pull its lower mark down to −9.4 eV, and can pull its centre too, which comes out at −4.29 eV, so neither is given as a value.", "Within 1.5 eV of the Fermi level the density of states, per eV and atom and averaged over about 0.1 eV, is highest (0.46) at +1.45 eV. Within 1.5 eV of the Fermi level it is lowest (0.14) at +0.85 eV."]}, "run_times": {"this_property": ["Our DFT code, r²SCAN single point with density of states (16 atoms, 264 k-points, 1,440-point k-mesh for the density of states): 39 s on 16 vCPUs (AMD EPYC)."]}}